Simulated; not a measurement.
{"fragment": "Ni(CO)4", "formula": "NiC4O4", "covered_by": "Cl*, 4 in the cell, or 3.8 a nm²", "face": "δ-Ni₂Si(100)", "about": "Part of a network of reactions for the thermal atomic layer deposition of Ni2Si on itself. The slab was cut from the crystal at rev-vdW-DF2's lattice (a = 5.016, b = 3.715, c = 7.040 Å), and is 6.9 Å thick, with its lowest 44% of atoms held and Ni outermost. In rev-vdW-DF2 it had the lowest surface energy, by only 1 to 3%, of 57 endings of 9 low-index faces that aren't polar, each in its smallest cell, at chemical potentials midway between those of the film's equilibria with its two neighbouring solids. In rev-vdW-DF2's tests of this slab with Cl, CO and an adatom, a finer k-mesh than the energies' moved an energy of adsorption by up to 0.007 eV (0.5%), a wider cell (where the site was the same) by 0.009 eV (0.7%), and more held layers by 0.07 eV (5.0%), where the percentages are of those energies' mean size. The film is taken to be this form of the crystal, though it may grow in another, or be amorphous.", "method": "Plane-wave PAW DFT in our DFT code. rev-vdW-DF2 made the structures and vibrations, from starts that learned potentials proposed, and r²SCAN+rVV10, optB88-vdW and RPBE are single points on those structures. optB88-vdW is close kin to rev-vdW-DF2, so their agreement shows little. RPBE has no dispersion, so it binds large fragments too weakly, to the slab and to each other. A star marks what is adsorbed. Energies are electronic, with no zero-point energy unless they say so. PET-MAD ran with D3 dispersion. The slab is Ni48Si24, with its lowest 32 atoms held, in a cell of 1.05 nm² by 25 Å, with a dipole correction. Its k-mesh is 2×2 shifted for structures and 3×3 for energies, which are extrapolated from a Gaussian smearing of 0.2 eV. Each energy had a search for lower electronic states. rev-vdW-DF2's also tested for a magnet, and the other methods have spin only where it found one. In a bond or a structure the slab's atoms are marked (s) and the layer's (l), and z is from the slab's highest atom under the layer alone. Atoms count as bonded within 1.22 times the sum of their covalent radii plus 0.1 Å, and hollows of different stacking aren't told apart. Wavenumbers are with the slab held still, so by the reduced mass the stretch of a bond to one of its atoms is too low, by up to about half where that atom is much the lighter. The layer is held still too, so the stretch of a heavy atom's bond to one of its light atoms can be several times too low. The layer's copies are spectators, and whatever the equation names is added to them. Every structure has that same count, which stay whole on the slab but are arranged anew, and its energy is taken against the layer alone, as its own search arranged it, which needn't be the lowest way. What is added can squeeze the spectators into the rest of a small cell, which can cost more than on a wide face at this coverage. Only a metal atom that is added, bare or in a complex, may bond to spectators, and not if one of its ligands is their like. Any other bond to one counts as another species, and so as another step. Whether such a layer would form, or last at a process's temperature, isn't tested here.", "the_layer_alone_in_rev-vdW-DF2": {"copies_by_their_bonds": {"Cl to 2 Ni": 4}}, "known_errors": ["Against 9 binding energies of H, O and small molecules on Ru, Rh and Ir, derived from measurements, the mean absolute error was 0.33 eV (29% of the mean size) in rev-vdW-DF2, 0.49 (43%) in r²SCAN+rVV10, 0.33 (29%) in optB88-vdW and 0.29 (25%) in RPBE. In rev-vdW-DF2, all of them were too strong. RPBE's error is mostly that of NH₃ and two alkanes, which it binds too weakly or not at all. In rev-vdW-DF2, 7 differences between them of over 0.2 eV (0.61 on average) were 25% off, and 100% had the right sign. So rev-vdW-DF2 missed our pass mark (0.2 eV and 25%, with differences under 50% off and 85% right in sign). Trends between faces are barely tested. No measured case had a halogen, a precursor or a large ligand, or was on Mo or a compound.", "In all 26 whole reactions that were checked against tabulated enthalpies (of metal halides, carbonyls and RuO₄), all four methods put the way from the gaseous precursor to the film too far uphill, by a mean 1.6 to 1.9 eV a molecule (47% to 57% of the mean size). Their spread doesn't show this error, and how it's shared among the steps is unknown.", "That check is of clean faces. Among spectators only two values were checked, water's binding among O on Ru and CO's barrier to burning among O on Rh (with 0.44 of a layer, against the measured 0.5), and the mean absolute error was 0.18 eV (20% of the mean size) in rev-vdW-DF2, 0.33 (37%) in r²SCAN+rVV10, 0.18 (21%) in optB88-vdW and 0.27 (30%) in RPBE. These are too few for a pass.", "A lower arrangement may exist. A fragment that is no step's reactant has seldom had such a start.", "Of 161 random states and tops on covered faces, a search twice as long from another seed found one lower by over 0.1 eV for 29 (18%), by 1.12 eV at most, and only a higher one for 25. It found one for 1 of the 2 that had none.", "In 14 random cases with no spin in the narrower cells, VASP's r²SCAN+rVV10 gave the saddles' heights over their two ends within 0.008 eV of this program's on average (1.0% of their mean size), and 0.04 eV at worst."], "search": "The learned potential PET-MAD relaxed 56 starts, and then 48 changes to the lowest. The starts brought the free molecule down onto the layer or into a hole in it, or took its poses from the clean face, so a lower form may lie behind a barrier. Some were set aside, as it broke up (26 starts). Another learned potential relaxed the lowest again. DFT relaxed 6 of the proposed structures.", "reaction": "Ni(CO)4(g) → Ni(CO)4*", "its_energy_eV": {"covered": {"rev-vdW-DF2": -1.9, "r²SCAN+rVV10": -2.19, "optB88-vdW": -2.01, "RPBE": -0.51, "range": "1.68 eV, 102% of their mean size (0.29 eV without RPBE)", "signs": "agree"}, "clean": {"rev-vdW-DF2": -2.02, "r²SCAN+rVV10": -2.21, "optB88-vdW": -2.09, "RPBE": -0.99}}, "rise_from_the_clean_face_eV": {"rev-vdW-DF2": 0.13, "r²SCAN+rVV10": 0.02, "optB88-vdW": 0.08, "RPBE": 0.47, "range": "0.45 eV, 257% of their mean size (0.11 eV without RPBE)", "signs": "too near zero to tell"}, "entrance": "PET-MAD pressed the molecule through the layer onto the slab and lifted it off in several ways, and DFT relaxed only the highest point of the lowest one or two, with the height of its centre held and springs that keep its bonds from stretching far, which can raise it. A point whose layer then moved by over 0.8 Å is passed over, so the easiest way in may be lower. It lay 3.7 Å from the slab, and at -0.27 eV against the free molecule in rev-vdW-DF2. So no clear barrier over the gas was seen, but the potential may hide one further in. The layer moved by up to 0.3 Å in that relaxation, so a point further in may lie higher.", "in_rev-vdW-DF2": {"bonded": "Ni to 2 Ni; C to 1 Ni (×2)", "bonded_on_the_clean_face": "Ni to 2 Ni; C to 1 Ni (×2)", "bonds_to_the_slab_Å": {"Ni1–Ni(s)": [2.5, 2.54], "C2–Ni(s)": [1.82], "C4–Ni(s)": [1.89]}, "own_bonds_Å": {"Ni1–C2": 2.09, "C2–O3": 1.16, "Ni1–C4": 1.96, "C4–O5": 1.17, "Ni1–C6": 1.82, "C6–O7": 1.15, "Ni1–C8": 1.81, "C8–O9": 1.14}, "bader_charge_e": -0.26, "bader_charges_e": {"Ni1": 0.5, "C2": 0.83, "O3": -1.08, "C4": 0.8, "O5": -1.08, "C6": 0.95, "O7": -1.1, "C8": 1.01, "O9": -1.09}, "work_function_eV": {"the_layer_alone": 5.83, "with_it": 5.69}, "wavenumbers_cm-1": "34 38 48 58 68 75 85 103 141 180 221 283 288 329 357 364 386 401 416 424 448 464 480 1854 1902 2023 2064", "to_the_nearest_spectators_Å": ["C8–Cl(l) 3.45", "O5–Cl(l) 3.54", "O7–Cl(l) 3.81"], "structure_Å": "Ni1 0.00 0.00 1.97; C2 -1.24 -1.67 1.74; O3 -1.83 -2.24 2.56; C4 1.68 0.91 1.53; O5 2.53 1.35 2.20; C6 -1.09 1.32 2.59; O7 -1.68 2.15 3.10; C8 0.80 -0.87 3.35; O9 1.24 -1.34 4.29; Ni(s) 1.12 0.55 -0.24; Ni(s) -0.73 -1.39 0.02; Cl(l) 3.22 -2.59 1.61; Cl(l) 5.76 0.10 1.50; Cl(l) 0.20 5.04 1.50"}, "doubts": ["Some of these results are doubtful; see the notes after them."], "notes_on_the_results": {"doubts": ["On PET-MAD 26 of 56 starts of Ni(CO)4* broke up, so it may split where it reaches the slab, as most of those starts put it in a ready hole in the layer. Its state is only the lowest that stayed whole.", "In rev-vdW-DF2 2 of 5 starts of Ni(CO)4* on the clean face didn't stay as they were. The lowest of those became Ni(CO)3* + CO*, 1.31 eV below the given state, which may be short-lived.", "On PET-MAD 45 of 112 starts of Ni(CO)4* on the clean face broke up, so it may split as it lands. Its state is only the lowest that stayed whole."]}, "run_times": ["a search for a fragment's layers with the learned potential PET-MAD (86 atoms): 2,637 s on 16 vCPUs (AMD EPYC).", "anneals by molecular dynamics, and relaxations with a learned potential, and not DFT (76 atoms): 94 s on one shared H100.", "relaxations with a learned potential, and not DFT, 2 runs (76 to 85 atoms): 1 to 2 s each on one shared H100.", "rev-vdW-DF2 relaxation of a slab in our DFT code, 11 runs (76 to 85 atoms): 39 to 685 s each on 16 vCPUs (AMD EPYC, Intel Xeon).", "rev-vdW-DF2 single point on a slab in our DFT code, with a search for lower electronic states, 7 runs (76 to 85 atoms): 23 to 1,022 s each on 16 vCPUs (AMD EPYC, Intel Xeon).", "a search for a fragment's poses with the learned potential PET-MAD (81 atoms): 2,002 s on 16 vCPUs (AMD EPYC).", "a search for a fragment's poses among spectators with the learned potential PET-MAD (85 atoms): 1,253 s on 16 vCPUs (AMD EPYC).", "r²SCAN+rVV10 single point on a slab in our DFT code, with a search for lower electronic states, 4 runs (76 to 85 atoms): 181 to 414 s each on 16 vCPUs (AMD EPYC, Intel Xeon).", "optB88-vdW single point on a slab in our DFT code, with a search for lower electronic states, 4 runs (76 to 85 atoms): 45 to 61 s each on 16 vCPUs (AMD EPYC).", "RPBE single point on a slab in our DFT code, with a search for lower electronic states, 4 runs (76 to 85 atoms): 44 to 54 s each on 16 vCPUs (AMD EPYC, Intel Xeon).", "rev-vdW-DF2 force constants of an adsorbate by finite differences in our DFT code, 2 runs (85 atoms): 428 to 453 s each on 16 vCPUs (AMD EPYC).", "rev-vdW-DF2 relaxation with a molecule's height held in our DFT code, with the learned potential PET-MAD choosing the steps, 2 runs (85 atoms): 158 to 179 s each on 16 vCPUs (AMD EPYC, Intel Xeon)."]}